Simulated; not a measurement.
{"formula": "V6AlSb", "space_group": "Pm-3", "property": "relaxed structure and formation energy", "method": {"name": "r²SCAN", "program": "dft", "known_error": "On magnetic metals in our tests, it missed measured formation enthalpies by 0.08 eV per atom and volumes by 2% on average. Its competing phases and elements may have used any of our builds. Put on one zero, their energies agreed within 0.13 meV per atom in nine of ten, but about one magnetic run in fifty ended in another state."}, "notes": ["A learned potential took the relaxation's first steps, and DFT finished it. No distortion of lower symmetry was looked for, except any that an order of spins or orbitals brings, so the crystal may be unstable against one.", "The values with spin–orbit coupling rest on a further run, with no atom moved and the spins started along c. All the others leave it out.", "The hull is built from a list of measured and predicted phases of these elements, in the same method. Most of those were relaxed by a learned potential and then loosely by DFT, which in a few left the potential's cell as it was.", "In our tests the cohesive energies of 22 transition metals missed by 0.4 eV per atom on average, and a compound carries its elements' errors in proportion.", "The states at the Fermi level are averaged over about 0.1 eV.", "The formation energy is relative to bcc V, fcc Al and rhombohedral Sb.", "Our list of phases has no other structure of this formula, so none was compared.", "The relaxed crystal is itself among the listed phases, one from the Materials Project."], "caution": "Some of these results are doubtful; see the notes after them.", "values": {"formation_energy_eV_per_atom": -0.216, "energy_above_hull_meV_per_atom": 62, "cohesive_energy_eV_per_atom": 4.49, "band_gap_eV": 0.0, "states_at_fermi_level_per_eV_per_atom": 1.06, "unenhanced_sommerfeld_coefficient_mJ_per_K2_per_mol_of_atoms": 2.5, "density_g_per_cm3": 6.61, "volume_Å3_per_atom": 14.27, "magnetic_order": "ferromagnetic", "kind_of_order_is_decided_in_this_method": true, "net_moment_μB_per_formula_unit": 1.75, "formation_energy_with_spin_orbit_eV_per_atom": -0.215, "band_gap_with_spin_orbit_eV": 0.0, "states_at_fermi_level_with_spin_orbit_per_eV_per_atom": 1.05, "dimensions_of_bonding": 3, "is_polar": false, "nearest_neighbours_Å": {"V–V": 2.29, "V–Al": 2.68, "V–Sb": 2.74}, "neighbours": {"V": "10 V (1 at 2.29, 1 at 2.56 and 8 at 2.97 Å), 2 Al at 2.68 Å and 2 Sb at 2.74 Å", "Al": "12 V at 2.68 Å [distorted icosahedron]", "Sb": "12 V at 2.74 Å [icosahedron]"}, "lowest_mixture_of_other_formulas": [{"formula": "V3Al", "space_group": "Fm-3m", "share_of_atoms": 0.5, "formation_energy_eV_per_atom": -0.278, "structure_is_from": "our own calculations"}, {"formula": "V3Sb", "space_group": "Pm-3n", "share_of_atoms": 0.5, "formation_energy_eV_per_atom": -0.278, "structure_is_from": "the Materials Project"}], "energy_above_that_mixture_meV_per_atom": 62}, "structure": {"cell": {"a": 4.851}, "sites": [["V", "6f", 0.236, 0, 0.5], ["Al", "1a", 0, 0, 0], ["Sb", "1b", 0.5, 0.5, 0.5]], "relaxed_in": "r²SCAN", "before_relaxation": {"source": "a calculated one from the Materials Project", "space_group": "Pm-3", "cell": {"a": 4.857}, "sites": [["V", "6f", 0.2375, 0, 0.5], ["Al", "1a", 0, 0, 0], ["Sb", "1b", 0.5, 0.5, 0.5]]}}, "notes_on_the_results": {"notes": ["DFT often gives a metal weak moments that the real one lacks, so this one's may not be real."]}, "run_times": {"relaxation_and_ground_state": ["The learned potential PET-OMat, first guess at the structure, which DFT may not use (8 atoms): 11 s on 4 vCPUs (Intel Xeon).", "r²SCAN single point, 8 runs (8 atoms): from 5 s (432 k-points, light settings) to 38 s (432 k-points, spin-polarised, light settings) on 4 vCPUs (AMD EPYC), summing to 2.5 min.", "r²SCAN single point, 4 runs (16 atoms, spin-polarised): from 9 s (6×6×6 k-mesh, light settings) to 29 s (432 k-points) on 16 vCPUs (AMD EPYC), summing to 66 s.", "r²SCAN relaxation, 3 runs (spin-polarised): from 13 s (8 atoms, 432 k-points, 6 steps) to 72 s (16 atoms, 160 k-points, 4 steps) on 16 vCPUs, summing to 2.3 min.", "r²SCAN single point with band energies (8 atoms, 864 k-points, bands at 121 k-points, spin-polarised): 11 s on 16 vCPUs (AMD EPYC).", "r²SCAN single point with density of states (8 atoms, 250 k-points, 2,000-point k-mesh for the density of states, spin-polarised): 10 s on 16 vCPUs (AMD EPYC).", "r²SCAN+SOC single point with density of states (8 atoms, 250 k-points, 2,000-point k-mesh for the density of states): 37 s on 16 vCPUs (AMD EPYC).", "Together these used 80 vCPU-minutes."]}}